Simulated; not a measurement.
{"formula": "CsAuCl2", "space_group": "R-3m", "property": "refractive index and optical absorption", "method": {"name": "r²SCAN+rVV10 by independent particles, moved to HSE06's gap, without excitons, local fields, phonons or spin–orbit coupling", "program": "dft", "known_error": "In our tests on 54 crystals with direct gaps over 1.2 eV, it missed the refractive index measured below the gap by 3% on average, while Abbe numbers were about a quarter too high, and absorption near the edge was often only half the measured."}, "notes": ["If p, d or f levels of Au form a band edge, spin–orbit coupling mixes them, which can brighten a weak or forbidden transition, though not one that parity forbids, and can shrink the spread between polarisations.", "The onsets rest on HSE06's gap, which is too narrow in such halides, and leave out excitons, which lower a real edge and so take back part of that error. In our tests on five, that gap lay from 1.5 eV under the measured edge of absorption to 0.3 above it.", "The remaining notes are on the crystal's structure and ground state.", "In our tests on compounds of Rh, Ir, Pd, Pt or Au with oxygen or a halogen, the gap in r²SCAN+rVV10 was typically 30 to 50% narrower than HSE06's, which may itself be too wide.", "With spin–orbit coupling a gap in r²SCAN+rVV10 is usually too narrow, so it needn't be nearer the real one than the gap without."], "caution": "Some of these results are doubtful; see the notes after them.", "values": {"refractive_index_at_long_wavelengths": 1.56, "electronic_permittivity": 2.43, "refractive_index_at_589_nm": 1.58, "refractive_index_at_589_nm_by_polarisation": {"across c": 1.53, "along c": 1.68}, "birefringence_at_long_wavelengths": 0.142, "birefringence_at_589_nm": 0.152, "abbe_number": 38, "onset_of_direct_absorption_at_1_per_μm_eV": 5.54, "onset_above_band_gap_eV": 0.57, "onset_of_direct_absorption_at_10_per_μm_eV": 6.22, "direct_absorption_at_589_nm_per_μm": 0, "efficiency_of_an_ideal_solar_cell_0.5_μm_thick_by_direct_absorption_percent": 0.0}, "structure": {"cell": {"a": 5.621, "c": 20.693}, "sites": [["Cs", "3a", 0, 0, 0], ["Au", "3b", 0, 0, 0.5], ["Cl", "6c", 0, 0, 0.3905]], "relaxed_in": "r²SCAN+rVV10", "starting_structure": "a calculated one from the Alexandria database"}, "ground_state": {"method": "r²SCAN+rVV10", "program": "dft", "energy_above_hull_meV_per_atom": 167, "magnetic_order": "none"}, "notes_on_the_results": {"notes": ["Every transition is moved up by 1.09 eV, which makes the least direct gap 5.44 eV, as in HSE06. The band gap in HSE06 is 4.97 eV, and without phonons nothing is absorbed between the two.", "The transition across r²SCAN+rVV10's least direct gap, at Γ, is forbidden or nearly so: its Kane energy 2|p|²/m is under 0.01 eV. The first transition at that point whose mean Kane energy is 1 eV or more lies 1.15 eV higher.", "Some polarisation reaches 1 per μm at 5.49 eV, and at 5.74 eV all of them do, a spread of 0.24 eV. By axis, it is first reached at 5.49 eV across c and 5.74 eV along c.", "Up to 12 eV, the mean ε₂, smoothed by 0.1 eV, has peaks of 4.0 at 8.5 eV, 2.0 at 10.5 eV and 2.0 at 11.3 eV.", "Spin–orbit coupling, which is left out, narrows the least direct gap by 0.29 eV, and may move the onsets by as much."]}, "run_times": {"this_property": ["HSE06 single point with band energies (4 atoms, 36 k-points, bands at 2 k-points): 12 s on 16 vCPUs (Intel Xeon).", "r²SCAN+rVV10 single point with independent-particle optics (4 atoms, 108 k-points, 53 bands, k·p interpolation between the k-points): 38 s on 4 vCPUs (Intel Xeon).", "r²SCAN+rVV10 single point with independent-particle optics (4 atoms, 108 k-points, 1 k-point for the optics, 15 empty bands): 26 s on 4 vCPUs (Intel Xeon).", "Together these used 7.5 vCPU-minutes."]}}